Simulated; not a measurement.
{"formula": "Ho2FeGa8", "space_group": "P4/mmm", "property": "electric field gradients and quadrupole couplings", "method": {"name": "r²SCAN", "program": "our DFT code", "known_error": "In our tests on 74 crystals, none a known magnet or with a U, 83 quadrupole couplings lay typically 10% from the measured ones, but small ones can be far off, and in four salts with nearly degenerate d orbitals Fe's Mössbauer splittings were mostly 1.6 to 3 times too large."}, "notes": ["The gradients are for atoms at rest. Vzz is the tensor's principal value of largest size. A coupling is the size of eQVzz/h, for the isotope's tabulated quadrupole moment Q (Stone, IAEA, INDC(NDS)-0833, 2021). A site's number counts its element's sites in the structure's order.", "The gradients are those of the magnetic state, whose order, uneven filling of the orbitals or slight distortion can give a site a gradient or an asymmetry that the structure's symmetry forbids. Where it makes a site's atoms differ, the largest is given. An NQR line leaves out the hyperfine field of that order, which would split it.", "In our tests on five metals of lanthanides with 4f in the core, each relaxed in both codes, our DFT code's and VASP's gradients at atoms other than the lanthanide and Pt differed by up to a quarter, and small ones and their asymmetries by more.", "Any hyperfine field from the 4f moments of Ho is left out.", "The remaining notes are on the crystal's structure and ground state.", "Ho is calculated as trivalent, with its 4f electrons held in the core, so their moment and levels are left out. Its PAW file is pslibrary's, regenerated with an added f projector that was set by agreement with VASP.", "r²SCAN puts the magnetic metals Cr, Fe and Co too low in energy beside many of their compounds, so one that has been made can seem unstable, most of all where that element is among its competing phases.", "r²SCAN can give a metal moments that are too large, or that the real one lacks, and can choose the wrong order."], "caution": "Some of these results are doubtful; see the notes after them.", "values": {"sites": {"Ho": {"Vzz_1e21_V_per_m2": null}, "Fe": {"Vzz_1e21_V_per_m2": 1.0, "asymmetry": 0.0}, "Ga1": {"Vzz_1e21_V_per_m2": 7.23, "asymmetry": 0.01, "Vzz_axis": "at right angles to c", "isotope": "69Ga", "quadrupole_coupling_size_MHz": 29.9, "highest_NQR_line_MHz": 15.0}, "Ga2": {"Vzz_1e21_V_per_m2": 6.83, "asymmetry": 0.0, "Vzz_axis": "along c", "isotope": "69Ga", "quadrupole_coupling_size_MHz": 28.2, "highest_NQR_line_MHz": 14.1}, "Ga3": {"Vzz_1e21_V_per_m2": 12.1, "asymmetry": 0.43, "Vzz_axis": "at right angles to c", "isotope": "69Ga", "quadrupole_coupling_size_MHz": 49.9, "highest_NQR_line_MHz": 25.7}}}, "structure": {"cell": {"a": 4.199, "c": 11.056}, "sites": [["Ho", "2g", 0, 0, 0.3079], ["Fe", "1a", 0, 0, 0], ["Ga", "2e", 0, 0.5, 0.5], ["Ga", "2h", 0.5, 0.5, 0.3063], ["Ga", "4i", 0, 0.5, 0.1179]], "relaxed_in": "r²SCAN", "starting_structure": "a calculated one from the Materials Project"}, "ground_state": {"method": "r²SCAN", "program": "our DFT code", "energy_above_hull_meV_per_atom": 13, "magnetic_order_without_4f_moments": "antiferromagnetic"}, "notes_on_the_results": {"notes": ["In 10²¹ V/m², Vzz comes out as −0.9 (asymmetry 0.00) at Ho. That isn't given as a value, since the 4f electrons are frozen as a round shell, which leaves out their own gradient.", "By Löwdin's projections, Ga1's p orbital along the axis of Vzz holds 0.55 electrons, and the two across it 0.71 each on average; Ga2's p orbital along the axis of Vzz holds 0.58 electrons, and the two across it 0.72 each on average; Ga3's p orbital along the axis of Vzz holds 0.54 electrons, and the two across it 0.78 each on average. These counts move charge from anions to cations, so they compare only between sites with like neighbours, and to about 0.03 electron. In our tests such counts followed large changes of a gradient, but not always those of about 10%.", "At Fe, a coarser mesh of k-points may change the gradient by up to a quarter, or by 0.04 × 10²¹ V/m² where it is small."]}, "run_times": {"this_property": ["Our DFT code, r²SCAN single point with electric field gradients, 2 runs (22 atoms, spin-polarised): 50 s (243 k-points) and 93 s (512 k-points) on 16 vCPUs (AMD EPYC).", "Our DFT code, r²SCAN single point (22 atoms, 243 k-points, spin-polarised): 74 s on 16 vCPUs (AMD EPYC).", "Together these used 58 vCPU-minutes."]}}